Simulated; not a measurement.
{"formula": "Y3Ru4Si12", "space_group": "Cmce", "property": "plasma frequency and Fermi velocity", "method": {"name": "r²SCAN", "program": "The DFT code and BoltzTraP2 26.3.1", "known_error": "In our tests on 28 metals, its plasma frequencies missed the measured ones by 13% in the median and were mostly too high, most of all in the magnets Fe and FeSn, at 1.7 and 2.6 times the measured."}, "notes": ["BoltzTraP2 interpolated the bands from 168 irreducible k-points. The sums over the Fermi surface are at 300 K, without spin–orbit coupling. The plasma frequency is Drude's, unscreened. All electrons are taken to have one mean free path λ, which isn't calculated. Correlations that make electrons heavier are left out."], "values": {"plasma_frequency_eV": 1.82, "rms_fermi_velocity_1e5_m_per_s": 3.19, "resistivity_times_mean_free_path_1e-16_ohm_m2": 51.5, "lowest_plasma_frequency_eV": 1.77, "highest_plasma_frequency_eV": 1.85, "resistivity_times_mean_free_path_along_best_axis_1e-16_ohm_m2": 50.7, "resistivity_times_mean_free_path_along_worst_axis_1e-16_ohm_m2": 53.1}, "structure": {"cell": {"a": 18.462, "b": 8.107, "c": 8.111}, "sites": [["Y", "4a", 0, 0, 0], ["Y", "8e", 0.25, 0.2467, 0.25], ["Ru", "8d", 0.1689, 0, 0], ["Ru", "8f", 0, 0.127, 0.6273], ["Si", "8d", 0.2944, 0, 0], ["Si", "8f", 0, 0.1661, 0.3342], ["Si", "16g", 0.1171, 0.004, 0.7271], ["Si", "16g", 0.1171, 0.2271, 0.5053]], "relaxed_in": "r²SCAN", "starting_structure": "a calculated one from the Materials Project"}, "ground_state": {"method": "r²SCAN", "program": "dft", "energy_above_hull_meV_per_atom": 6, "magnetic_order": "none"}, "notes_on_the_results": {"notes": ["The plasma frequency is 1.85 eV along c, 1.84 along b and 1.77 along a, with a root mean square of 1.82.", "The resistivity times λ is 50.7 × 10⁻¹⁶ Ω m² along c, 50.9 along b and 53.1 along a, with a harmonic mean of 51.5."]}, "run_times": {"this_property": ["r²SCAN single point with band energies, 5 runs (38 atoms, 90 k-points): from 26 s (bands at 36 k-points) to 80 s (bands at 320 k-points) on 16 vCPUs (AMD EPYC), summing to 4.6 min.", "BoltzTraP2, band interpolation and Boltzmann transport, 3 runs (38 atoms): from 2 s (7 bands, 80 irreducible k-points) to 3 s (6 bands, 36 irreducible k-points) on 4 vCPUs (AMD EPYC), summing to 7 s.", "Together these used 74 vCPU-minutes."]}}